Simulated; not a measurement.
{"formula": "La5Ag", "space_group": "P4/mmm", "property": "magnetic moments under pressure", "method": {"name": "r²SCAN, from cells of slightly less and more volume with the shape and atoms relaxed, at 0 K", "program": "dft", "known_error": "In our tests of r²SCAN on three strongly magnetic metals, the net moment's fall with pressure was within 12% of the measured one in two of them, but three times too small in YFe₂, and in 29 crystals whose d ln m/d ln V was 1 or more, another meta-GGA found no magnetic order in half, and typically differed by a factor of two in the rest."}, "notes": ["The remaining notes are on the crystal's structure and ground state.", "r²SCAN can give a metal moments that are too large, or that the real one lacks, and can choose the wrong order."], "values": {"log_moment_slope_with_log_volume": 1.25, "hydrostatic_bulk_modulus_GPa": 29.8}, "structure": {"cell": {"a": 3.825, "c": 14.322}, "sites": [["La", "1a", 0, 0, 0], ["La", "2g", 0, 0, 0.368], ["La", "2h", 0.5, 0.5, 0.1827], ["Ag", "1d", 0.5, 0.5, 0.5]], "relaxed_in": "r²SCAN", "starting_structure": "a calculated one from the Alexandria database"}, "ground_state": {"method": "r²SCAN", "program": "dft", "energy_above_hull_meV_per_atom": 0, "magnetic_order": "antiferromagnetic"}, "notes_on_the_results": {"notes": ["With 2% less and more volume (steps of 0.02 in ln V), and the shape and atoms relaxed, in the same magnetic order, the pressure changes by +0.60 and −0.59 GPa, which is a bulk modulus of 29.8 GPa. Each 1% of volume changes a by 0.36% and c by 0.27%.", "The integral of the spin density's size, which is 0.65 μB per atom, changes by −2.75% when squeezed and by +2.27% when stretched, so d ln m/d ln V is 1.25."]}, "run_times": {"this_property": ["r²SCAN relaxation in a fixed cell, 5 runs (6 atoms, 486 k-points, spin-polarised): from 32 s (1 step) to 60 s (3 steps) on 16 vCPUs (AMD EPYC), summing to 4.1 min."]}}